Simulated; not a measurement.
{"formula": "SrSnGe", "space_group": "P6_3/mmc", "property": "plasma frequency and Fermi velocity", "method": {"name": "r²SCAN", "program": "The DFT code and BoltzTraP2 26.3.1", "known_error": "In our tests on 28 metals, its plasma frequencies missed the measured ones by 13% in the median and were mostly too high, most of all in the magnets Fe and FeSn, at 1.7 and 2.6 times the measured."}, "notes": ["BoltzTraP2 interpolated the bands from 2317 irreducible k-points. The sums over the Fermi surface are at 300 K, without spin–orbit coupling. The plasma frequency is Drude's, unscreened. All electrons are taken to have one mean free path λ, which isn't calculated. Correlations that make electrons heavier are left out."], "caution": "The crystal's structure or ground state is in some doubt; see the notes after the results.", "structure": {"cell": {"a": 4.331, "c": 21.753}, "sites": [["Sr", "2a", 0, 0, 0], ["Sr", "2b", 0, 0, 0.25], ["Sn", "4f", "1/3", "2/3", 0.1432], ["Ge", "4f", "1/3", "2/3", 0.5914]], "relaxed_in": "r²SCAN", "starting_structure": "a calculated one from the Alexandria database"}, "values": {"plasma_frequency_eV": 1.65, "rms_fermi_velocity_1e5_m_per_s": 4.83, "resistivity_times_mean_free_path_1e-16_ohm_m2": 94.3, "lowest_plasma_frequency_eV": 1.63, "highest_plasma_frequency_eV": 1.68, "resistivity_times_mean_free_path_along_best_axis_1e-16_ohm_m2": 92.1, "resistivity_times_mean_free_path_along_worst_axis_1e-16_ohm_m2": 95.5}, "ground_state": {"method": "r²SCAN", "program": "dft", "energy_above_hull_meV_per_atom": 49, "magnetic_order": "none"}, "notes_on_the_results": {"notes": ["The plasma frequency is 1.63 eV in the ab plane and 1.68 along c, with a root mean square of 1.65. On their own k-mesh, these sums have 0.13 states per eV and atom at the Fermi level.", "The resistivity times λ is 95.5 × 10⁻¹⁶ Ω m² in the ab plane and 92.1 along c, with a harmonic mean of 94.3.", "The remaining notes are on the crystal's structure and ground state.", "Another structure of this formula, one built by analogy with a form of BaSnGe, in space group P3m1, lies 45 meV per atom below the crystal."]}, "run_times": {"this_property": ["r²SCAN single point with band energies (12 atoms, 162 k-points, bands at 32 k-points): 38 s on 4 vCPUs (Intel Xeon).", "r²SCAN single point with band energies, 11 runs (12 atoms, 162 k-points): from 12 s (bands at 54 k-points) to 57 s (bands at 845 k-points) on 16 vCPUs, summing to 5.4 min.", "BoltzTraP2, band interpolation and Boltzmann transport, 6 runs (12 atoms, 6 bands): from 2 s (32 irreducible k-points) to 57 s (2,317 irreducible k-points) on 4 vCPUs (AMD EPYC), summing to 75 s.", "Together these used 93 vCPU-minutes."]}}